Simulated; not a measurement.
{"formula": "KNiCl3", "space_group": "P6_3cm", "property": "electronic permittivity and Born charges", "method": {"name": "HSE06 perturbation theory, with the ions held, on the structure from r²SCAN+U (U = 2.4 eV on Ni), in its magnetic order and averaged over that order's domains", "program": "dft", "known_error": "In our tests of HSE06 on 15 magnetic insulators, beside four in which it gave no value or didn't finish, the electronic permittivity was typically 6% from the measured one, and no crystal's mean error was much over 10%, except in two compounds of Eu, whose values were 20 and 51% too high."}, "notes": ["The indices and the reflectance, at normal incidence, hold well below the gap and above the vibrations, and the polarisability is by Clausius and Mossotti's relation. A single permittivity is a mean over directions, and the single index and the reflectance follow from the mean electronic permittivity. The principal indices are listed lowest first, and the birefringence is their spread.", "Tensors have x along a and y in the plane of a and b, and a Born tensor is that of the atom at its site's listed position, with a row for each direction of the field. An element's sites are numbered in the structure's order.", "The structure's stability wasn't tested in HSE06.", "The remaining notes are on the crystal's structure and ground state.", "In our tests on five chlorides and bromides, the gap in r²SCAN with a U was up to 1.5 eV too narrow.", "r²SCAN+U can choose the wrong magnetic order, or give one to a crystal that really has none."], "caution": "The crystal's structure or ground state is in some doubt; see the notes after the results.", "structure": {"cell": {"a": 11.813, "c": 5.988}, "sites": [["K", "6c", 0.3355, 0, 0], ["Ni", "2a", 0, 0, 0.1587], ["Ni", "4b", "1/3", "2/3", 0.3157], ["Cl", "6c", 0.1604, 0, 0.4058], ["Cl", "12d", 0.1737, 0.5056, 0.5677]], "relaxed_in": "r²SCAN+U (U = 2.4 eV on Ni)", "starting_structure": "a measured one from the Crystallography Open Database"}, "values": {"electronic_permittivity": 2.88, "refractive_index": 1.7, "principal_refractive_indices": [1.662, 1.662, 1.763], "birefringence": 0.101, "reflectance_below_the_gap": 0.067, "electronic_polarisability_Å3_per_formula_unit": 11.1, "electronic_permittivity_tensor": [[2.76, 0, 0], [0, 2.76, 0], [0, 0, 3.11]], "born_charges_e": [{"site": "K", "mean": 1.3, "tensor": [[1.34, 0, -0.07], [0, 1.35, 0], [-0.03, 0, 1.22]]}, {"site": "Ni1", "mean": 1.8, "tensor": [[1.46, 0, 0], [0, 1.46, 0], [0, 0, 2.48]]}, {"site": "Ni2", "mean": 1.79, "tensor": [[1.44, 0.01, 0], [-0.01, 1.44, 0], [0, 0, 2.48]]}, {"site": "Cl1", "mean": -1.03, "tensor": [[-1.26, 0, 0.08], [0, -0.62, 0], [0.07, 0, -1.23]]}, {"site": "Cl2", "mean": -1.03, "tensor": [[-0.77, -0.27, 0.03], [-0.26, -1.08, 0.05], [0.02, 0.04, -1.23]]}]}, "ground_state": {"method": "r²SCAN+U", "program": "dft", "energy_above_hull_meV_per_atom": 0, "magnetic_order": "antiferromagnetic"}, "notes_on_the_results": {"notes": ["The remaining notes are on the crystal's structure and ground state.", "In rougher runs, whose k-points may differ, another magnetic order lies only 2.3 meV per Ni above the one that is given, and has a gap in r²SCAN+U that is about 0.3 eV narrower."]}, "run_times": {"this_property": ["HSE06 single point (30 atoms, 12 k-points, spin-polarised): 2.5 min on 16 vCPUs (Intel Xeon).", "HSE06 DFPT permittivity and Born charges with their ground state (30 atoms, 12 k-points, further k-points of its own for the field's response, spin-polarised): 12 min on 32 vCPUs (Intel Xeon).", "Together these used 7.0 vCPU-hours."]}}